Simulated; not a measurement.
{"formula": "LaAgAl5", "space_group": "P4/mmm", "property": "electric field gradients and quadrupole couplings", "method": {"name": "r²SCAN", "program": "dft", "known_error": "In our tests on 74 crystals, 83 quadrupole couplings of various elements lay typically 10% from the measured ones, and within 25% four times in five, though small ones can be far off."}, "notes": ["The gradients are for atoms at rest. Vzz is the tensor's principal value of largest size. A coupling is the size of eQVzz/h, for the isotope's tabulated quadrupole moment Q (Stone, IAEA, INDC(NDS)-0833, 2021). A site's number counts its element's sites in the structure's order."], "caution": "Some of these results are doubtful; see the notes after them.", "values": {"sites": {"La": {"Vzz_1e21_V_per_m2": 1.65, "asymmetry": 0.0, "isotope": "139La", "quadrupole_coupling_size_MHz": 8.21, "highest_NQR_line_MHz": 1.76}, "Ag": {"Vzz_1e21_V_per_m2": null}, "Al1": {"Vzz_1e21_V_per_m2": 1.61, "asymmetry": 0.0, "Vzz_axis": "along c", "isotope": "27Al", "quadrupole_coupling_size_MHz": 5.69, "highest_NQR_line_MHz": 1.71}, "Al2": {"Vzz_1e21_V_per_m2": 2.93, "asymmetry": 0.08, "Vzz_axis": "at right angles to c", "isotope": "27Al", "quadrupole_coupling_size_MHz": 10.4, "highest_NQR_line_MHz": 3.11}}}, "structure": {"cell": {"a": 4.484, "c": 7.105}, "sites": [["La", "1a", 0, 0, 0], ["Ag", "1b", 0, 0, 0.5], ["Al", "1c", 0.5, 0.5, 0], ["Al", "4i", 0, 0.5, 0.2994]], "relaxed_in": "r²SCAN", "starting_structure": "a guess, made by putting other elements into a known structure and scaling its cell"}, "ground_state": {"method": "r²SCAN", "program": "dft", "energy_above_hull_meV_per_atom": 180, "magnetic_order": "none"}, "notes_on_the_results": {"notes": ["In 10²¹ V/m², Vzz comes out as −0.75 (asymmetry 0.00) at Ag. That isn't given as a value, since it changes much with the k-points.", "By Löwdin's projections, Al1's p orbital along the axis of Vzz holds 0.63 electrons, and the two across it 0.70 each on average; Al2's p orbital along the axis of Vzz holds 0.56 electrons, and the two across it 0.76 each on average. These counts move charge from anions to cations, so they compare only between sites with like neighbours, and to about 0.03 electron. In our tests an imbalance of under 0.2 electron followed the gradient poorly.", "At La, a coarser mesh of k-points may change the gradient by up to a quarter, or by 0.04 × 10²¹ V/m² where it is small."]}, "run_times": {"this_property": ["r²SCAN single point with electric field gradients (7 atoms, 2,592 k-points): 8 s on 16 vCPUs (AMD EPYC).", "r²SCAN single point with electric field gradients (7 atoms, 1,372 k-points): 8 s on 4 vCPUs (AMD EPYC).", "r²SCAN single point (7 atoms, 640 k-points): 9 s on 4 vCPUs (AMD EPYC).", "Together these used 3.3 vCPU-minutes."]}}